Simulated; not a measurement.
{"formula": "Zr6CoNi", "space_group": "Amm2", "property": "Bader charges", "method": {"name": "r²SCAN, with Bader's analysis of the density", "program": "our DFT code", "known_error": "In our tests on over 100 crystals, our DFT code's and VASP's mean charges of an element differed by 0.01 e in the median, and by about 0.3 e at most, in perchlorates, where our DFT code's match a calculation with all the electrons."}, "notes": ["Sites are numbered by element in the order of the structure's list, and are given only where an element's atoms differ by 0.05 e or more.", "A Bader charge is not an oxidation state: in a salt it's usually smaller, and in an alloy it also counts how the atoms share the space.", "Our own script averages the atoms' charges, and gives any maximum of the density on a bond between two like atoms of a non-metal or metalloid to those atoms.", "Electrons between the atoms, as in an electride, count as an atom's unless the density has a maximum there.", "The remaining notes are on the crystal's structure and ground state.", "r²SCAN puts the magnetic metals Cr, Fe and Co too low in energy beside many of their compounds, so one that has been made can seem unstable, most of all where that element is among its competing phases."], "structure": {"cell": {"a": 9.123, "b": 3.227, "c": 10.765}, "sites": [["Zr", "2a", 0, 0, 0], ["Zr", "2b", 0.5, 0, 0.1657], ["Zr", "4c", 0.1939, 0, 0.7207], ["Zr", "4c", 0.3024, 0, 0.4531], ["Co", "2a", 0, 0, 0.3097], ["Ni", "2b", 0.5, 0, 0.8618]], "relaxed_in": "r²SCAN", "starting_structure": "a calculated one from the Open Quantum Materials Database"}, "values": {"mean_charges_e": {"Zr": 0.63, "Co": -1.93, "Ni": -1.85}, "charges_of_unlike_sites_e": {"Zr1": 0.78, "Zr2": 0.74, "Zr3": 0.63, "Zr4": 0.49}, "mean_basin_volumes_Å3": {"Zr": 19.5, "Co": 20.6, "Ni": 20.6}}, "ground_state": {"method": "r²SCAN", "program": "our DFT code", "energy_above_hull_meV_per_atom": 14, "magnetic_order": "none"}, "run_times": {"this_property": ["Our DFT code, r²SCAN single point with Bader charges (8 atoms, 600 k-points): 61 s on 4 vCPUs (AMD EPYC)."]}}